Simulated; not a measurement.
{"formula": "Sc3SBr4Cl3", "space_group": "P3m1", "property": "refractive index and optical absorption", "method": {"name": "r²SCAN+rVV10 by independent particles, moved to HSE06's gap, without excitons, local fields, phonons or spin–orbit coupling", "program": "dft", "known_error": "In our tests on 54 crystals with direct gaps over 1.2 eV, it missed the refractive index measured below the gap by 3% on average, while Abbe numbers were about a quarter too high, and absorption near the edge was often only half the measured."}, "notes": ["Local fields would lower the index and the absorption most for light polarised perpendicular to its layers. In our tests on four layered semiconductors, that index less the one within the layers was 0.2 to 0.6 too high, so a large birefringence may be half the real one, and a small one many times too small or of the wrong sign.", "The onsets share the error of HSE06's gap. In our tests on 150 semiconductors to which it gave 1 to 4 eV, HSE06 missed the measured gap by 0.3 eV on average, and was up to about 1 eV too narrow in ionic ones.", "The remaining notes are on the crystal's structure and ground state.", "The gap of a halide in r²SCAN+rVV10 is typically 25 to 35% too narrow, by our tests."], "caution": "Some of these results are doubtful; see the notes after them.", "values": {"refractive_index_at_long_wavelengths": 2.01, "electronic_permittivity": 4.05, "refractive_index_at_589_nm": 2.09, "refractive_index_at_589_nm_by_polarisation": {"across c": 2.12, "along c": 2.01}, "birefringence_at_long_wavelengths": 0.091, "birefringence_at_589_nm": 0.109, "abbe_number": 19, "onset_of_direct_absorption_at_1_per_μm_eV": 3.87, "onset_above_band_gap_eV": 0.03, "onset_of_direct_absorption_at_10_per_μm_eV": 4.33, "direct_absorption_at_589_nm_per_μm": 0, "efficiency_of_an_ideal_solar_cell_0.5_μm_thick_by_direct_absorption_percent": 0.1}, "structure": {"cell": {"a": 7.505, "c": 6.061}, "sites": [["Sc", "3d", 0.1575, 0.8425, 0], ["S", "1a", 0, 0, 0.2291], ["Br", "1b", "1/3", "2/3", 0.739], ["Br", "3d", 0.4993, 0.5007, 0.2375], ["Cl", "3d", 0.8423, 0.1577, 0.7631]], "relaxed_in": "r²SCAN+rVV10", "starting_structure": "a calculated one from the Open Quantum Materials Database"}, "ground_state": {"method": "r²SCAN+rVV10", "program": "dft", "energy_above_hull_meV_per_atom": 29, "magnetic_order": "none"}, "notes_on_the_results": {"notes": ["Every transition is moved up by 0.89 eV, which makes the least direct gap 3.84 eV, as in HSE06. That is also its band gap.", "The transition across r²SCAN+rVV10's least direct gap, at Γ, is weak: its Kane energy 2|p|²/m is 0.15 eV, as a mean over polarisations (0.23 across c and 0.00 along c). Several states lie at each end, and the Kane energy is summed over those at one end. The first transition at that point whose mean Kane energy is 1 eV or more lies 0.57 eV higher.", "Some polarisation reaches 1 per μm at 3.86 eV, and at 4.11 eV all of them do, a spread of 0.25 eV. By axis, it is first reached at 3.86 eV across c and 4.11 eV along c.", "Up to 11 eV, the mean ε₂, smoothed by 0.1 eV, has peaks of 4.9 at 4.9 eV, 5.3 at 6.3 eV and 4.3 at 7.5 eV.", "Spin–orbit coupling, which is left out, narrows the least direct gap by 0.14 eV, and may move the onsets by as much."]}, "run_times": {"this_property": ["HSE06 single point with band energies (11 atoms, 36 k-points, bands at 3 k-points): 14 s on 16 vCPUs (AMD EPYC).", "r²SCAN+rVV10 single point with independent-particle optics (11 atoms, 80 k-points, 113 bands, k·p interpolation between the k-points): 47 s on 4 vCPUs (Intel Xeon).", "r²SCAN+rVV10 single point with independent-particle optics (11 atoms, 80 k-points, 1 k-point for the optics, 39 empty bands): 29 s on 4 vCPUs (Intel Xeon).", "Together these used 8.8 vCPU-minutes."]}}